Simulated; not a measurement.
{"formula": "Na3VO3S", "space_group": "R3c", "property": "Raman spectrum", "method": {"name": "harmonic modes at Γ, from force constants, Born charges and Raman tensors by perturbation theory in r²SCAN, with Placzek's formula for a powder's areas at 532 nm and 300 K, off resonance", "program": "The DFT code, with our own scripts for the modes, their symmetries and their areas", "known_error": "In our tests on 40 insulators, half of 110 measured Raman lines were met within 1.4%, and nine in ten within 7%; the line of largest area was the one that is measured strongest in 8 of 10 crystals (whose spectra we took from memory), and no efficiency was set against a measured one."}, "notes": ["Strongest means of largest area. Widths aren't calculated, and a narrow line may stand taller.", "Only a few kinds of bond are examined in naming a mode's motion, so it may also stretch others.", "Stability away from Γ wasn't calculated.", "The remaining notes are on the crystal's structure and ground state.", "In a chromate or an alkali metal's vanadate, the gap in r²SCAN can be too wide, as four were by 15 to 23% in our tests."], "structure": {"cell": {"a": 8.51, "c": 12.164}, "sites": [["Na", "18b", -0.0003, 0.309, 0], ["V", "6a", 0, 0, 0.2176], ["O", "18b", 0.0002, 0.1888, 0.1742], ["S", "6a", 0, 0, 0.4009]], "relaxed_in": "r²SCAN", "starting_structure": "a calculated one from the Materials Project"}, "values": {"lines_allowed_by_symmetry": 22, "strongest_line_cm-1": 847, "strongest_line_percent_of_area": 25, "strongest_line_efficiency_1e-9_per_cm_per_sr": 140, "total_efficiency_1e-9_per_cm_per_sr": 570, "lines": [{"frequency_cm-1": 97, "symmetry": "A1", "area_percent_of_strongest": 19, "kinetic_energy_and_motion": "O 70%, Na 27%; turns VO₃ groups"}, {"frequency_cm-1": 101, "symmetry": "E", "area_percent_of_strongest": 13, "kinetic_energy_and_motion": "Na 66%, O 15%"}, {"frequency_cm-1": 115, "symmetry": "E", "area_percent_of_strongest": 5, "kinetic_energy_and_motion": "S 42%, Na 23%, V 20%"}, {"frequency_cm-1": 128, "symmetry": "A1", "area_percent_of_strongest": 2, "kinetic_energy_and_motion": "Na 88%"}, {"frequency_cm-1": 148, "symmetry": "E", "area_percent_of_strongest": 3, "kinetic_energy_and_motion": "Na 61%, O 19%"}, {"frequency_cm-1": 156, "symmetry": "E", "area_percent_of_strongest": 1, "kinetic_energy_and_motion": "Na 75%"}, {"frequency_cm-1": 161, "symmetry": "E", "area_percent_of_strongest": 12, "kinetic_energy_and_motion": "Na 52%, O 19%"}, {"frequency_cm-1": 163, "symmetry": "A1", "area_percent_of_strongest": 4, "kinetic_energy_and_motion": "Na 71%, O 23%"}, {"frequency_cm-1": 171, "symmetry": "E", "area_percent_of_strongest": 32, "kinetic_energy_and_motion": "S 60%, Na 26%"}, {"frequency_cm-1": 200, "symmetry": "E", "area_percent_of_strongest": 2, "kinetic_energy_and_motion": "Na 95%"}, {"frequency_cm-1": 208, "symmetry": "E", "area_percent_of_strongest": "<1", "kinetic_energy_and_motion": "Na 77%"}, {"frequency_cm-1": 214, "symmetry": "A1", "area_percent_of_strongest": "<1", "kinetic_energy_and_motion": "Na 74%"}, {"frequency_cm-1": 231, "symmetry": "E", "area_percent_of_strongest": 8, "kinetic_energy_and_motion": "Na 77%, O 17%"}, {"frequency_cm-1": 306, "symmetry": "E", "area_percent_of_strongest": 6, "kinetic_energy_and_motion": "O 66%; turns VO₃ groups"}, {"frequency_cm-1": 310, "symmetry": "E", "area_percent_of_strongest": 50, "kinetic_energy_and_motion": "O 83%; turns VO₃ groups"}, {"frequency_cm-1": 356, "symmetry": "A1", "area_percent_of_strongest": 12, "kinetic_energy_and_motion": "O 63%, S 32%"}, {"frequency_cm-1": 364, "symmetry": "E", "area_percent_of_strongest": 8, "kinetic_energy_and_motion": "O 83%; bends VO₃ groups"}, {"frequency_cm-1": 371, "symmetry": "E", "area_percent_of_strongest": 30, "kinetic_energy_and_motion": "O 89%; bends VO₃ groups"}, {"frequency_cm-1": 452, "symmetry": "A1", "area_percent_of_strongest": 47, "kinetic_energy_and_motion": "V 48%, S 34%, O 17%; bends VO₃ groups"}, {"frequency_cm-1": 847, "symmetry": "A1", "area_percent_of_strongest": 100, "kinetic_energy_and_motion": "O 92%; stretches V–O symmetrically"}, {"frequency_cm-1": 851, "symmetry": "E", "area_percent_of_strongest": 27, "kinetic_energy_and_motion": "O 65%, V 34%; stretches V–O antisymmetrically"}, {"frequency_cm-1": 885, "symmetry": "E", "area_percent_of_strongest": 12, "kinetic_energy_and_motion": "O 65%, V 34%; stretches V–O antisymmetrically"}], "optical_modes_by_where_symmetry_allows_them": {"Raman and infrared": "7A1 + 15E", "neither Raman nor infrared": "8A2"}, "mean_electronic_permittivity": 3.13}, "ground_state": {"method": "r²SCAN", "program": "dft", "energy_above_hull_meV_per_atom": 0, "magnetic_order": "none"}, "notes_on_the_results": {"notes": ["In the vibration at 847 cm⁻¹, with the largest move of an atom taken as 0.1 Å, the first-order changes of length include +0.11 Å for V–O (1.69 Å long), −0.02 Å for V–S (2.23 Å long) and −0.07 to +0.01 Å for Na–O (2.35 to 2.65 Å long, and changing most at 2.35).", "Polar modes are given at their transverse frequencies, with only the Raman area that is scattered within about 15 cm⁻¹ of those. Their longitudinal and oblique waves scatter at other frequencies, up to 914 cm⁻¹, and are left out of the lines, the total and the shares."]}, "run_times": {"this_property": ["r²SCAN DFPT Γ-point phonons, permittivity and Born charges with their ground state (16 atoms, 50 k-points, further k-points of its own for the field's response): 32 s on 16 vCPUs (AMD EPYC).", "r²SCAN DFPT Raman tensors and χ⁽²⁾ with their ground state (16 atoms, 3×3×3 k-mesh, further k-points of its own for the field's response): 23 s on 16 vCPUs (AMD EPYC).", "Together these used 15 vCPU-minutes."]}}